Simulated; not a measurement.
{"formula": "Y2InC", "space_group": "P6_3/mmc", "property": "relaxed structure and formation energy", "method": {"name": "r²SCAN", "program": "dft", "known_error": "On alloys and other crystals with few anions or none in our tests, it missed measured formation enthalpies by 0.05 eV per atom and volumes by 1.5% on average. Its competing phases and elements may have used any of our builds. Put on one zero, their energies agreed within 0.13 meV per atom in nine of ten, but about one magnetic run in fifty ended in another state."}, "notes": ["A learned potential took the relaxation's first steps, and DFT finished it. No distortion of lower symmetry was looked for, except any that an order of spins or orbitals brings, so the crystal may be unstable against one.", "The hull is built from a list of measured and predicted phases of these elements, in the same method. Most of those were relaxed by a learned potential and then loosely by DFT, which in a few left the potential's cell as it was.", "In our tests the cohesive energies of 22 transition metals missed by 0.4 eV per atom on average, and a compound carries its elements' errors in proportion.", "The states at the Fermi level are averaged over about 0.1 eV.", "Our list of phases has no other structure of this formula, so none was compared."], "structure": {"cell": {"a": 3.613, "c": 16.254}, "sites": [["Y", "4f", "1/3", "2/3", 0.5832], ["In", "2c", "1/3", "2/3", 0.25], ["C", "2a", 0, 0, 0]], "relaxed_in": "r²SCAN", "before_relaxation": {"source": "a calculated one from the Alexandria database", "space_group": "P6_3/mmc", "cell": {"a": 3.615, "c": 16.421}, "sites": [["Y", "4f", "1/3", "2/3", 0.5826], ["In", "2c", "1/3", "2/3", 0.25], ["C", "2a", 0, 0, 0]]}}, "values": {"formation_energy_eV_per_atom": -0.533, "energy_above_hull_meV_per_atom": 91, "cohesive_energy_eV_per_atom": 5.1, "band_gap_eV": 0.0, "states_at_fermi_level_per_eV_per_atom": 0.61, "unenhanced_sommerfeld_coefficient_mJ_per_K2_per_mol_of_atoms": 1.44, "density_g_per_cm3": 5.5, "volume_Å3_per_atom": 22.97, "magnetic_order": "none", "dimensions_of_bonding": 3, "is_polar": false, "nearest_neighbours_Å": {"Y–C": 2.49, "Y–In": 3.42}, "neighbours": {"Y": "3 C at 2.49 Å, 9 Y (3 at 3.42 and 6 at 3.61 Å) and 3 In at 3.42 Å", "In": "6 Y at 3.42 Å and 6 In at 3.61 Å [anticuboctahedron]", "C": "6 Y at 2.49 Å [CY₆ octahedron, angles 87 to 93°]"}, "lowest_mixture_of_other_formulas": [{"formula": "Y3InC", "space_group": "Pm-3m", "share_of_atoms": 0.566, "formation_energy_eV_per_atom": -0.691, "structure_is_from": "the Materials Project"}, {"formula": "Y3In5", "space_group": "Pnma", "share_of_atoms": 0.219, "formation_energy_eV_per_atom": -0.621, "structure_is_from": "the Materials Project"}, {"formula": "Y4C7", "space_group": "P2_1/c", "share_of_atoms": 0.215, "formation_energy_eV_per_atom": -0.451, "structure_is_from": "the Materials Project"}], "energy_above_that_mixture_meV_per_atom": 91}, "notes_on_the_results": {"notes": ["Through its 3 C, Y shares edges with 3 Y, and corners with 9 Y (Y–C–Y 93 to 180°). That count leaves out In.", "The formation energy is relative to hcp Y (ferromagnetic in r²SCAN, unlike the real metal; the moments lower that metal by about 40 meV per Y atom), tetragonal In and graphite.", "The relaxed crystal is itself among the listed phases, one built by analogy.", "Weak moments appear on a coarse mesh of k-points, but the finest leaves only a net 0.23 μB in its cell of 8 atoms, which counts as a trace."]}, "run_times": {"relaxation_and_ground_state": ["The learned potential PET-MAD, first guess at the structure, which DFT may not use (8 atoms): 8 s on 4 vCPUs (AMD EPYC).", "r²SCAN single point, 7 runs (8 atoms): from 9 s (300 k-points, light settings) to 41 s (588 k-points, spin-polarised) on 4 vCPUs (Intel Xeon), summing to 2.7 min.", "r²SCAN single point, 3 runs (spin-polarised, light settings): from 10 s to 25 s (both of those: 16 atoms, 150 k-points) on 16 vCPUs, summing to 59 s.", "r²SCAN relaxation (8 atoms, 363 k-points, spin-polarised, 5 steps): 12 s on 16 vCPUs (Intel Xeon).", "r²SCAN single point with band energies (8 atoms, 363 k-points, bands at 111 k-points): 19 s on 4 vCPUs (Intel Xeon).", "Together these used 32 vCPU-minutes."]}}